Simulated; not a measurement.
{"material": "amorphous SiO₂/largely crystalline HfO₂ with an oxide layer of 75% Sn and 25% Nb", "family": "dipole layers between amorphous silica and largely crystalline hafnia", "design": {"dopant": "Sn", "codopant": "Nb", "share": 25}, "added_cations_1e14_per_cm2": {"Nb": 1.81, "Sn": 5.44}, "method": "Learned potentials made this structure. NEP89 quenched the two films, and PET-MAD relaxed them, and then, with every mass set to 25 u, melted the middle of the stack at 5000 K, held it at 3200 K for 4.5 ps, cooled it to 1400 K in 9 ps and then to 100 K, and relaxed it. r²SCAN at 500 eV (PAW, Γ point, dipole correction) then relaxed it for up to 12 steps, towards 0.12 eV/Å. Atoms tagged 0 stayed where the potentials put them, and those tagged 2 moved as one body. The undoped stacks' and crystalline oxides' values were calculated beforehand in the DFT code, with the same PAW files. A threshold shift is the vacuum step of a blank, which is the same stack with a layer of HfO₂, less this stack's.", "check_against_measurements": "This method missed its check: for six elements, differences between mean shifts were 0.32 V off, where 0.25 was allowed and predicting no change gives 0.44. That supports a large change's direction, and not its size. The other quantities are unchecked. No measured shift was compared for Nb. No measured shift was compared for Sn.", "limits": "There is no silicon channel, gate metal or fixed charge, and the layer was put at the interface by hand. The potentials have no explicit long-range electrostatics. PET-MAD's energies favour large dipoles more than r²SCAN's do, so it probably exaggerates differences between layers. The slab's free faces can set its gap. The melt's height is fixed by an assumed volume for each oxide, which the added thickness mostly repeats.", "note": "This is one small glass. Its step scatters from glass to glass by 0.6 to 1.2 V, depending on the layer, so only the mean of many is a prediction. A state's shares are as the DFT code divides it among the atoms, and another division would give other shares.", "zero_of_the_shifts": "The blank only adds HfO₂ to HfO₂, which should shift nothing, yet its vacuum step lies 0.26 ± 0.05 V from that of the stack with no layer, for an unknown cause. So the zero of these shifts is unsure by about that much, and those from the blank were mostly more negative than the measured ones. This layer's mean shift is negative from the blank and positive from the stack with no layer, so the calculation doesn't show which way it moves a threshold.", "threshold_shift_of_all_cells_V": {"mean": -0.129, "standard_error": 0.076, "cells": 112, "mean_from_the_stack_with_no_layer": 0.129}, "r2SCAN": {"vacuum_step_hafnia_less_silica_eV": -1.452, "slab_gap_eV": 3.129, "highest_filled_state_shares": {"O": 0.95, "Si": 0.0, "Hf": 0.04, "Sn": 0.01, "Nb": 0.0}, "lowest_empty_state_shares": {"O": 0.55, "Si": 0.02, "Hf": 0.06, "Sn": 0.31, "Nb": 0.06}, "threshold_shift_V": -0.25, "largest_force_left_eV_per_angstrom": 0.093, "dopants": {"Nb": {"effective_coordination_number": 4.64, "oxygen_bond_angstrom": 1.919, "share_of_its_oxygens_on_Si": 0.55, "share_of_its_oxygens_on_Hf": 0.45}, "Sn": {"effective_coordination_number": 4.9, "oxygen_bond_angstrom": 2.029, "share_of_its_oxygens_on_Si": 0.26, "share_of_its_oxygens_on_Hf": 0.7}}, "Si_O_Si_bridges": 41, "oxygens_on_one_Si": 14, "O_O_bonds": 0}, "structure_from_the_learned_potentials": {"cell_angstrom": [10.5, 10.5, 29.0], "elements": "O O O O O Si Si Si Si O Si Si O O O O O O O O Si Si O O Si Si O O O O Si O O Si Si O O Si O O Si Si Si Si O Si O O O O O O Si Si O O O Si O O O O O Si O O O O O Si O O Hf O Hf Hf Hf Hf O O O O O O O O O O O Hf O O O O O O O O O O O O O O Hf Hf Hf O O O O O Hf Hf Hf O O O O O Hf Hf Hf Hf Hf Hf O Hf O Hf Hf O O O O O Hf Hf O O Hf O O O O O O Sn O O O O Sn O O Sn O Nb O O O O Nb O O O Sn Sn Sn", "tags": "0110100111100100111001010110001111000011111110111000011100000000001110012211112111212112212221211212122112122121212112121221222211221111212221121111111111111111111111111", "positions_angstrom": [[1.5, 6.109, 8.419], [9.921, 4.405, 15.377], [0.245, 0.095, 11.31], [9.453, 1.032, 5.092], [9.359, 5.876, 9.292], [4.208, 8.184, 6.097], [9.647, 2.476, 5.887], [10.238, 7.507, 12.479], [9.936, 9.492, 10.439], [3.726, 9.514, 10.587], [7.913, 5.09, 9.205], [3.072, 6.487, 8.286], [7.533, 4.379, 7.788], [0.68, 6.633, 11.471], [8.498, 3.562, 5.474], [2.8, 2.696, 7.411], [2.347, 1.799, 9.753], [1.348, 2.142, 12.273], [5.563, 7.872, 11.148], [9.347, 2.106, 7.45], [7.524, 4.675, 6.202], [10.465, 5.759, 14.722], [7.769, 8.031, 7.531], [2.633, 4.138, 11.23], [6.704, 9.218, 7.561], [0.062, 6.886, 8.778], [9.563, 6.465, 13.52], [3.265, 4.152, 5.327], [8.193, 6.123, 5.817], [9.105, 8.671, 5.291], [2.566, 2.488, 11.248], [7.737, 4.764, 12.684], [9.072, 0.061, 9.541], [7.979, 3.407, 11.813], [9.963, 10.041, 5.603], [0.976, 9.902, 5.084], [5.645, 8.907, 6.376], [2.952, 1.328, 8.276], [5.869, 0.371, 10.921], [3.939, 1.889, 11.862], [5.388, 6.46, 10.384], [4.254, 8.556, 11.827], [10.447, 1.338, 12.335], [6.312, 5.551, 12.967], [7.933, 3.863, 10.262], [2.338, 2.895, 5.854], [9.285, 2.461, 12.0], [3.878, 6.509, 9.727], [6.669, 6.12, 9.464], [3.351, 7.867, 7.45], [0.69, 3.065, 5.722], [9.98, 10.101, 7.226], [4.397, 5.188, 5.965], [4.967, 10.236, 9.736], [5.84, 9.147, 8.921], [5.405, 5.389, 11.606], [5.934, 4.643, 5.762], [2.359, 10.478, 5.699], [3.961, 5.355, 7.533], [3.424, 9.337, 5.277], [2.252, 0.192, 7.331], [2.692, 1.472, 5.104], [4.458, 0.77, 8.539], [8.807, 7.499, 6.424], [10.143, 7.243, 7.287], [4.354, 6.725, 5.35], [0.181, 8.361, 9.511], [6.525, 7.084, 13.504], [6.712, 2.498, 12.306], [9.003, 0.622, 8.007], [7.481, 0.161, 7.577], [3.292, 7.408, 12.45], [3.994, 5.006, 23.487], [5.144, 3.256, 23.912], [8.126, 8.408, 19.82], [2.825, 1.574, 19.59], [0.338, 6.706, 18.688], [8.63, 3.786, 16.8], [10.394, 3.265, 23.916], [10.437, 9.831, 16.271], [4.191, 8.653, 18.101], [1.604, 3.263, 20.234], [2.702, 3.263, 23.863], [3.867, 6.639, 19.424], [5.464, 5.007, 22.098], [6.642, 3.406, 16.394], [1.578, 8.424, 18.347], [5.463, 8.508, 22.096], [10.39, 10.264, 23.911], [5.653, 3.277, 18.351], [7.948, 10.263, 23.861], [7.99, 8.512, 21.904], [5.465, 1.51, 22.093], [4.04, 3.393, 19.573], [2.699, 10.26, 23.858], [9.296, 5.543, 17.98], [1.709, 1.087, 17.989], [2.743, 1.515, 21.904], [5.36, 10.043, 16.181], [2.741, 8.514, 21.899], [8.919, 3.159, 18.824], [5.141, 10.259, 23.908], [5.139, 6.757, 23.911], [5.228, 7.224, 15.925], [5.641, 10.075, 18.391], [1.329, 10.265, 22.386], [3.926, 0.844, 15.906], [7.992, 5.011, 21.906], [10.39, 6.761, 23.912], [6.941, 0.145, 13.884], [7.947, 6.765, 23.862], [1.582, 10.246, 20.224], [6.582, 3.259, 22.386], [8.081, 1.584, 19.757], [1.332, 3.265, 22.388], [7.984, 8.918, 15.355], [6.903, 6.822, 20.288], [7.994, 1.514, 21.905], [6.845, 10.116, 20.202], [7.951, 3.262, 23.863], [3.63, 6.817, 17.325], [3.992, 8.508, 23.484], [9.242, 8.512, 23.489], [8.068, 5.141, 19.752], [6.578, 6.759, 22.387], [9.245, 5.011, 23.49], [2.698, 6.764, 23.854], [3.997, 1.509, 23.487], [1.527, 6.697, 20.339], [6.036, 8.687, 14.603], [6.58, 10.26, 22.386], [0.213, 8.514, 22.099], [1.923, 5.592, 17.997], [6.796, 3.27, 20.26], [4.398, 4.882, 17.154], [6.742, 4.982, 18.322], [9.246, 1.514, 23.49], [3.017, 8.628, 19.81], [0.215, 1.518, 22.1], [2.743, 5.009, 21.902], [1.327, 6.763, 22.383], [8.855, 1.818, 16.307], [0.68, 8.456, 13.473], [0.213, 5.013, 22.097], [10.41, 7.026, 15.866], [4.767, 9.481, 13.105], [7.075, 8.566, 18.043], [8.5, 7.504, 16.691], [10.084, 0.669, 13.756], [9.323, 0.008, 19.446], [7.773, 5.843, 15.911], [4.136, 10.42, 19.829], [2.75, 4.956, 19.811], [9.275, 8.498, 11.603], [6.676, 1.425, 18.363], [0.413, 10.14, 18.33], [9.576, 8.305, 18.199], [5.521, 1.146, 12.684], [2.473, 7.661, 15.855], [5.412, 4.778, 14.061], [1.463, 5.515, 14.085], [2.413, 10.302, 15.151], [1.249, 8.854, 15.22], [4.251, 1.61, 17.733], [9.401, 6.738, 20.165], [4.682, 1.679, 14.361], [8.639, 0.373, 15.048], [5.884, 5.242, 15.894], [2.243, 5.741, 12.277]]}, "structure_after_r2SCAN": {"cell_angstrom": [10.5, 10.5, 29.0], "elements": "O O O O O Si Si Si Si O Si Si O O O O O O O O Si Si O O Si Si O O O O Si O O Si Si O O Si O O Si Si Si Si O Si O O O O O O Si Si O O O Si O O O O O Si O O O O O Si O O Hf O Hf Hf Hf Hf O O O O O O O O O O O Hf O O O O O O O O O O O O O O Hf Hf Hf O O O O O Hf Hf Hf O O O O O Hf Hf Hf Hf Hf Hf O Hf O Hf Hf O O O O O Hf Hf O O Hf O O O O O O Sn O O O O Sn O O Sn O Nb O O O O Nb O O O Sn Sn Sn", "tags": "0110100111100100111001010110001111000011111110111000011100000000001110012211112111212112212221211212122112122121212112121221222211221111212221121111111111111111111111111", "positions_angstrom": [[1.5, 6.109, 8.419], [10.123, 4.212, 15.125], [0.371, 0.106, 11.188], [9.453, 1.032, 5.092], [9.363, 5.887, 9.298], [4.208, 8.184, 6.097], [9.647, 2.476, 5.887], [10.357, 7.435, 12.329], [9.998, 9.505, 10.389], [3.762, 9.528, 10.578], [7.935, 5.077, 9.193], [3.072, 6.487, 8.286], [7.533, 4.379, 7.788], [0.808, 6.616, 11.279], [8.498, 3.562, 5.474], [2.8, 2.696, 7.411], [2.375, 1.757, 9.75], [1.513, 2.107, 12.259], [5.601, 7.851, 11.084], [9.347, 2.106, 7.45], [7.524, 4.675, 6.202], [10.633, 5.59, 14.492], [7.769, 8.031, 7.531], [2.734, 4.098, 11.075], [6.704, 9.218, 7.561], [0.074, 6.889, 8.777], [9.712, 6.343, 13.336], [3.265, 4.152, 5.327], [8.193, 6.123, 5.817], [9.105, 8.671, 5.291], [2.699, 2.461, 11.207], [7.811, 4.723, 12.567], [9.072, 0.064, 9.54], [8.101, 3.353, 11.737], [9.963, 10.041, 5.603], [0.976, 9.902, 5.084], [5.645, 8.907, 6.376], [2.952, 1.328, 8.276], [5.947, 0.34, 10.876], [4.101, 1.907, 11.788], [5.41, 6.44, 10.342], [4.318, 8.555, 11.78], [10.59, 1.348, 12.22], [6.383, 5.482, 12.86], [7.96, 3.807, 10.193], [2.338, 2.895, 5.854], [9.482, 2.516, 11.859], [3.868, 6.488, 9.734], [6.69, 6.109, 9.435], [3.351, 7.867, 7.45], [0.69, 3.065, 5.722], [9.98, 10.101, 7.226], [4.397, 5.188, 5.965], [4.989, 10.242, 9.714], [5.83, 9.13, 8.903], [5.41, 5.348, 11.54], [5.934, 4.643, 5.762], [2.359, 10.478, 5.699], [3.961, 5.355, 7.533], [3.424, 9.337, 5.277], [2.252, 0.192, 7.331], [2.692, 1.472, 5.104], [4.458, 0.77, 8.539], [8.807, 7.499, 6.424], [10.143, 7.243, 7.287], [4.354, 6.725, 5.35], [0.227, 8.389, 9.444], [6.617, 7.015, 13.358], [6.922, 2.383, 12.31], [9.003, 0.622, 8.007], [7.481, 0.161, 7.577], [3.354, 7.419, 12.411], [4.223, 4.846, 23.199], [5.373, 3.095, 23.624], [8.344, 8.228, 19.547], [3.082, 1.397, 19.326], [0.567, 6.541, 18.388], [8.859, 3.617, 16.58], [10.623, 3.105, 23.628], [10.587, 9.664, 16.024], [4.412, 8.456, 17.892], [1.833, 3.08, 19.932], [2.931, 3.103, 23.575], [4.083, 6.452, 19.185], [5.694, 4.846, 21.81], [6.882, 3.193, 16.138], [1.787, 8.277, 17.976], [5.693, 8.348, 21.808], [10.62, 10.104, 23.623], [5.88, 3.095, 18.133], [8.178, 10.102, 23.574], [8.22, 8.352, 21.616], [5.694, 1.349, 21.805], [4.294, 3.23, 19.392], [2.928, 10.1, 23.571], [9.552, 5.346, 17.726], [2.075, 0.84, 17.597], [2.972, 1.355, 21.616], [5.426, 9.927, 16.026], [2.971, 8.353, 21.611], [9.177, 3.004, 18.612], [5.37, 10.098, 23.62], [5.368, 6.596, 23.623], [5.515, 7.053, 15.817], [5.836, 9.92, 18.168], [1.559, 10.104, 22.098], [3.927, 0.703, 15.831], [8.222, 4.85, 21.618], [10.619, 6.601, 23.624], [7.075, 0.057, 13.824], [8.177, 6.605, 23.574], [1.786, 10.101, 19.898], [6.812, 3.099, 22.098], [8.32, 1.415, 19.479], [1.562, 3.105, 22.1], [8.157, 8.761, 15.145], [7.134, 6.648, 19.982], [8.223, 1.354, 21.617], [7.093, 9.952, 19.938], [8.18, 3.102, 23.575], [3.886, 6.624, 17.082], [4.221, 8.348, 23.196], [9.471, 8.351, 23.202], [8.333, 4.97, 19.48], [6.808, 6.598, 22.099], [9.474, 4.851, 23.202], [2.927, 6.603, 23.567], [4.226, 1.348, 23.199], [1.759, 6.612, 20.041], [6.176, 8.608, 14.481], [6.81, 10.1, 22.098], [0.443, 8.353, 21.812], [2.147, 5.4, 17.743], [7.024, 3.118, 19.975], [4.637, 4.67, 16.989], [7.047, 4.787, 17.994], [9.475, 1.354, 23.203], [3.195, 8.436, 19.529], [0.444, 1.357, 21.812], [2.972, 4.848, 21.614], [1.557, 6.602, 22.095], [9.118, 1.623, 16.211], [0.806, 8.353, 13.334], [0.443, 4.852, 21.81], [10.615, 6.844, 15.668], [4.885, 9.454, 13.042], [7.284, 8.421, 17.781], [8.671, 7.339, 16.453], [10.179, 0.652, 13.601], [9.575, -0.118, 19.13], [8.021, 5.674, 15.648], [4.349, 10.23, 19.616], [2.985, 4.771, 19.532], [9.372, 8.482, 11.548], [6.912, 1.25, 18.102], [0.644, 10.006, 18.005], [9.775, 8.124, 17.94], [5.645, 1.088, 12.65], [2.73, 7.359, 15.575], [5.513, 4.682, 13.952], [1.614, 5.378, 13.839], [2.581, 10.019, 14.992], [1.446, 8.57, 15.073], [4.488, 1.462, 17.624], [9.646, 6.567, 19.897], [4.71, 1.54, 14.296], [8.837, 0.214, 14.921], [6.145, 5.055, 15.753], [2.4, 5.73, 12.064]]}, "run_times": ["melt and quench of 2 cells with the learned potential PET-MAD, 64 runs (169 atoms): 3,264 to 5,570 s each on 4 vCPUs (AMD EPYC, Intel Xeon).", "r²SCAN relaxation, 126 runs (169 atoms): 157 to 1,310 s each on 16 vCPUs (AMD EPYC, Intel Xeon).", "HSE06 single point, 3 runs (169 atoms): 434 to 859 s each on 16 vCPUs (AMD EPYC, Intel Xeon)."]}